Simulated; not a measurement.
{"formula": "SrFe2(SeO3)4", "space_group": "P2/m", "property": "altermagnetism and spin splitting", "method": {"name": "r²SCAN+U (U = 2.5 eV on Fe)", "program": "dft", "known_error": "Its classing of a given order agreed with a second analysis for all 137 antiferromagnets in our tests, so it is as sure as the calculated order and structure."}, "notes": ["These values belong to the calculated collinear order, which may well not be the real one, and another order would have others.", "The remaining notes are on the crystal's structure and ground state.", "In our tests on oxides, the gap in r²SCAN with a U missed measured ones by 0.5 eV on average, and was about as often too wide as too narrow.", "r²SCAN+U can choose the wrong magnetic order, or give one to a crystal that really has none."], "structure": {"cell": {"a": 7.109, "b": 5.403, "c": 7.184, "beta": 91.5}, "sites": [["Sr", "1a", 0, 0, 0], ["Fe", "1c", 0, 0, 0.5], ["Fe", "1e", 0.5, 0.5, 0], ["Se", "2m", 0.4114, 0, 0.7789], ["Se", "2n", 0.2066, 0.5, 0.3909], ["O", "2m", 0.269, 0, 0.5873], ["O", "2n", 0.3942, 0.5, 0.254], ["O", "4o", 0.0727, 0.2567, 0.3063], ["O", "4o", 0.3173, 0.234, 0.9103]], "relaxed_in": "r²SCAN+U (U = 2.5 eV on Fe)", "starting_structure": "a calculated one from the Materials Project"}, "values": {"is_altermagnet": false, "largest_spin_moment_within_a_sphere_μB": 4.02}, "ground_state": {"method": "r²SCAN+U", "program": "dft", "energy_above_hull_meV_per_atom": 5, "magnetic_order": "antiferromagnetic"}, "notes_on_the_results": {"notes": ["In the calculated order, spins are opposed in all of the Fe1–Fe1 pairs at 5.40 Å and in all of the Fe2–Fe2 pairs at 5.40 Å. An element's sites are numbered as they come in the structure. The real crystal's pattern can be another.", "It isn't an altermagnet, since a translation takes one spin's atoms to the other's, which makes the two spins' bands the same at every k-point. None of the orders that were searched is one."]}}